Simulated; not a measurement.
{"formula": "Tl2Ba2CuO6", "space_group": "I4/mmm", "property": "Bader charges", "method": {"name": "r²SCAN+U (U = 3 eV on Cu), with Bader's analysis of the density", "program": "our DFT code", "known_error": "In our tests on over 100 crystals, our DFT code's and VASP's mean charges of an element differed by 0.01 e in the median, and by about 0.3 e at most, in perchlorates, where our DFT code's match a calculation with all the electrons."}, "notes": ["Sites are numbered by element in the order of the structure's list, and are given only where an element's atoms differ by 0.05 e or more.", "A Bader charge is not an oxidation state: in a salt it's usually smaller, and in an alloy it also counts how the atoms share the space.", "Our own script averages the atoms' charges, and gives any maximum of the density on a bond between two like atoms of a non-metal or metalloid to those atoms.", "The values leave out spin–orbit coupling.", "The remaining notes are on the crystal's structure and ground state.", "A measured crystal that otherwise matches it is reported with a distortion to a lower symmetry, which the calculated one lacks.", "In our tests on ten oxides and oxychlorides of divalent Cu, the gap in r²SCAN with a U missed measured ones by 0.4 eV on average, and was from 1.0 too narrow to 0.4 too wide.", "r²SCAN+U can choose the wrong magnetic order, or give one to a crystal that really has none.", "Where Cu is beyond divalent, the gap and the moments can be false: r²SCAN with a U gave both to LaCuO₃, whose films are paramagnetic metals (Wang et al., arXiv:2504.07369, 2025)."], "values": {"mean_charges_e": {"Tl": 1.4, "Ba": 1.56, "Cu": 1.1, "O": -1.17}, "charges_of_unlike_sites_e": {"O1": -1.27, "O2": -1.14, "O3": -1.11}, "mean_basin_volumes_Å3": {"Tl": 19.2, "Ba": 22.5, "Cu": 9.9, "O": 14.0}}, "structure": {"cell": {"a": 3.877, "c": 23.545}, "sites": [["Tl", "4e", 0, 0, 0.2021], ["Ba", "4e", 0, 0, 0.4197], ["Cu", "2a", 0, 0, 0], ["O", "4c", 0, 0.5, 0], ["O", "4e", 0, 0, 0.1179], ["O", "4e", 0, 0, 0.2885]], "relaxed_in": "r²SCAN+U (U = 3 eV on Cu)", "starting_structure": "a calculated one from the Materials Project"}, "ground_state": {"method": "r²SCAN+U", "program": "our DFT code", "energy_above_hull_meV_per_atom": 1, "magnetic_order": "antiferromagnetic"}, "run_times": {"this_property": ["Our DFT code, r²SCAN+U single point with Bader charges (22 atoms, 100 k-points, spin-polarised): 25 s on 16 vCPUs (AMD EPYC)."]}}